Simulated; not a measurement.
{"subject": "Diffusion of Si along the coincidence interface of Ir(111) with two sheets of graphene", "series": ["Solutes and the host's own atoms diffusing along the coincidence interface of Ir(111) with two sheets of graphene, in which the moving element changes", "Diffusion of Si along interfaces of Ir (fcc), in which the liner or cap changes"], "method": "Plane-wave PAW r²SCAN+rVV10, at a cutoff of 570 eV, with no spin–orbit coupling, zero-point energy, tunnelling or entropy. The periodic cell has 142 sites and one defect, 9.8 Å from its images. Its size is fixed, as are the atoms at its second interface, 14.4 Å away through the Ir and 6.8 Å on the other side. The sheets were kept from sliding as a whole. The perfect crystal's cell has 108 sites, and meshes that are about as dense. A learned potential proposed the defect's forms and the hops between them, some of several atoms at once, from 4.5 Å into the Ir, where heights are negative, to 1.0 Å beyond the interface. The guest wasn't tried on the sites of the C or inside that, where it may lie lower. An optimiser of ours then relaxed on r²SCAN+rVV10's forces the forms that might be lowest, and the forms and saddles of the lowest routes, aiming at 0.03 eV/Å, on 6 k-points and with a Gaussian smearing of 0.25 eV. Those runs had no spin. Hops in which atoms pass from site to site in a ring round the cell were left out. Each relaxed hop was traced from end to end, in steps that move no atom by more than about 1 Å, so a short one may have no points but its ends and its top. No frequencies were calculated. Each energy is a single point on 36 k-points, with a search for lower electronic states, extrapolated from a smearing of 0.15 eV. There the program solves a few k-points and interpolates to the rest, and the search's trials take a coarser mesh. The other methods are such single points on r²SCAN+rVV10's deciding structures, on 36 k-points, scaled to their own volume of Ir: rev-vdW-DF2 (390 eV, lengths × 1.0068) and RPBE+D4 (390 eV, lengths × 0.9969). Lengths, charges and moments are r²SCAN+rVV10's. A route is a chain of hops that carries Si on without end, at least partly along the named direction, and its migration barrier is its highest point over that defect's lowest form. A guest and its vacancy or extra atom travel together, within about half the cell's width, so routes on which they part are left out. Each activation energy counts from the lowest state in its own cell, so where the interface binds the mover it can have a higher one than the crystal and still carry more. An activation energy adds the cost of forming that defect from the lowest state of Si in the same cell, with the host's atoms taken from or given to the perfect crystal.", "known_errors": "In random cases without a gap, a second search, twice as hard and on another potential, changed the easiest direction's value by 0.03 eV on average (2% of the mean value), and by over 0.1 eV in 4 of 32, and the other direction's by 0.02 eV on average (1% of the mean value), and by over 0.1 eV in 3 of 32. In tests, mostly of metals' grain boundaries, a new search in a cell of about twice the area changed the easiest direction's value by 0.15 eV on average (8% of the mean value), and by over 0.1 eV in 7 of 12, and the other direction's by 0.13 eV on average (6% of the mean value), and by over 0.1 eV in 3 of 11. One ordered boundary or interface at 0 K isn't a real one, which is more disordered and has many routes.", "lab_check": "This sort missed its lab check, of activation energies along wires' interfaces. Differences between liners or caps were off by 0.39 eV, or 128% of their measured size. Real liners and caps are often amorphous, and ours are crystals.", "clean_interface": {"method": "r²SCAN+rVV10", "surface_cells_of_wire_and_partner": [13, 16], "angle_between_their_shortest_lattice_vectors_deg": 13.9, "wire_strain_percent": 0, "partner_principal_strains_percent": [-0.5, -0.5], "wire_thickness_A": 14.4, "partner_thickness_A": 6.8, "wire_atoms_in_a_full_layer": 13, "wire_atoms_added_at_the_interface": 0, "wires_outer_layers": [{"atoms": 13, "spacing_from_the_partners_first_layer_A": 3.46}], "pairs_across_the_interface": {"Ir-C": {"shortest_A": 3.44}}, "work_of_separation_J_m2": 0.58, "work_of_parting_one_layer_within_the_wire_J_m2": 6.01, "found_by": "learned potentials' searches over translations and the number of the wire's atoms, with the lowest forms relaxed in r²SCAN+rVV10. The orientation and termination were chosen, and the interface was kept sharp."}, "doubts": ["Some of these results are doubtful; see the notes after them."], "in_the_perfect_crystal": [{"defect": "Si on a site", "searched": {"PET-MAD": {"starts": 5, "forms": 1}, "r²SCAN+rVV10": {"forms": 1}}, "forms": [{"form": "A", "Si": {"neighbours_A": {"Ir": [2.69, 2.69, 2.69, 2.69, 2.69, 2.69, 2.69, 2.69, 2.69, 2.69, 2.69, 2.69]}, "next_atom_beyond_those_A": 3.83, "Voronoi_volume_A3": 13.8, "from_the_nearest_Ir_site_A": 0.0, "Bader_charge_e": 1.02}, "over_the_lowest_form_eV": {"r²SCAN+rVV10": 0.0}}], "lowest_form_over_the_lowest_state_of_Si_here_eV": {"r²SCAN+rVV10": 0.0, "rev-vdW-DF2": 0.0, "RPBE+D4": 0.0}}, {"defect": "Si in place of Ir, with one Ir vacancy", "searched": {"PET-MAD": {"starts": 20, "forms": 4, "paths": 9}, "r²SCAN+rVV10": {"forms": 3, "paths": 2}}, "forms": [{"form": "A", "Si": {"neighbours_A": {"Ir": [2.57, 2.57, 2.57, 2.57, 2.69, 2.69, 2.8, 2.8, 2.8, 2.8, 2.88]}, "next_atom_beyond_those_A": 3.66, "Voronoi_volume_A3": 15.0, "from_the_nearest_Ir_site_A": 0.2, "Bader_charge_e": 1.02}, "emptiest_Ir_site_before_it_was_emptied": {"neighbours_A": {"Ir": [2.71, 2.71, 2.71, 2.71, 2.71, 2.71, 2.71, 2.71, 2.71, 2.71, 2.71, 2.71]}, "next_atom_beyond_those_A": 3.83, "Voronoi_volume_A3": 14.1}, "nearest_atom_to_that_site_now_A": 2.51, "Si_to_that_A": 2.51, "over_the_lowest_form_eV": {"r²SCAN+rVV10": 0.0}}, {"form": "B", "Si": {"neighbours_A": {"Ir": [2.63, 2.63, 2.63, 2.63, 2.65, 2.69, 2.69, 2.74, 2.74, 2.74, 2.74, 2.83]}, "next_atom_beyond_those_A": 3.75, "Voronoi_volume_A3": 13.8, "from_the_nearest_Ir_site_A": 0.11, "Bader_charge_e": 1.04}, "emptiest_Ir_site_before_it_was_emptied": {"neighbours_A": {"Ir": [2.71, 2.71, 2.71, 2.71, 2.71, 2.71, 2.71, 2.71, 2.71, 2.71, 2.71, 2.71]}, "next_atom_beyond_those_A": 3.83, "Voronoi_volume_A3": 14.1}, "nearest_atom_to_that_site_now_A": 2.66, "Si_to_that_A": 5.31, "over_the_lowest_form_eV": {"r²SCAN+rVV10": 0.1}}], "lowest_form_over_the_lowest_state_of_Si_here_eV": {"r²SCAN+rVV10": 1.69, "rev-vdW-DF2": 1.6, "RPBE+D4": 2.39}, "main_hops": [{"hop": 1, "between_forms": ["A", "A"], "atoms_that_move_A": [["Si", 2.31]], "Si_at_the_top": {"neighbours_A": {"Ir": [2.34, 2.34, 2.34, 2.34]}, "next_atom_beyond_those_A": 2.96, "Voronoi_volume_A3": 16.8, "Bader_charge_e": 1.72}, "top_over_its_two_ends_eV": {"r²SCAN+rVV10": [0.15, 0.15]}, "top_over_the_lowest_form_eV": {"r²SCAN+rVV10": 0.15}}, {"hop": 2, "between_forms": ["A", "A"], "atoms_that_move_A": [["Ir", 2.62]], "Ir_at_the_top": {"neighbours_A": {"Si": [2.27], "Ir": [2.47, 2.52, 2.69, 2.69, 2.77]}, "next_atom_beyond_those_A": 3.23, "Voronoi_volume_A3": 17.6, "Bader_charge_e": -0.45}, "top_over_its_two_ends_eV": {"r²SCAN+rVV10": [1.8, 1.8]}, "top_over_the_lowest_form_eV": {"r²SCAN+rVV10": 1.8}}], "lowest_route_in_any_direction": {"hops_in_a_repeat": 4, "repeat_A": 2.72, "highest_hop": 2, "migration_barrier_eV": {"r²SCAN+rVV10": 1.8, "rev-vdW-DF2": 1.67, "RPBE+D4": 1.85}}}, {"defect": "Si as an interstitial, or on a site beside an interstitial Ir atom", "not_calculated": "The learned potential put this defect's forms, and any routes that it found, over 1 eV above another's."}], "at_the_interface": [{"defect": "Si on a site", "searched": {"PET-MAD": {"starts": 26, "forms": 10}, "r²SCAN+rVV10": {"forms": 6}}, "forms": [{"form": "A", "Si": {"height_A": -1.82, "neighbours_A": {"Ir": [2.59, 2.59, 2.6, 2.72, 2.72, 2.72, 2.72, 2.72, 2.73]}, "next_atom_beyond_those_A": 3.71, "Voronoi_volume_A3": 17.3, "from_the_nearest_Ir_site_A": 0.08, "Bader_charge_e": 0.74}, "over_the_lowest_form_eV": {"r²SCAN+rVV10": 0.0}}], "lowest_form_over_the_lowest_state_of_Si_here_eV": {"r²SCAN+rVV10": 0.0, "rev-vdW-DF2": 0.0, "RPBE+D4": 0.0}}, {"defect": "Si in place of Ir, with one Ir vacancy", "not_calculated": "The learned potential put this defect's forms, and any routes that it found, over 1 eV above another's."}, {"defect": "Si as an interstitial, or on a site beside an interstitial Ir atom", "searched": {"PET-MAD": {"starts": 167, "forms": 59, "paths": 501}, "r²SCAN+rVV10": {"forms": 11, "paths": 9, "further_tops_looked_at": 2}}, "forms": [{"form": "A", "Si": {"height_A": -0.21, "neighbours_A": {"C": [2.13, 2.45, 2.65, 2.7], "Ir": [2.26, 2.27, 2.27]}, "next_atom_beyond_those_A": 3.02, "Voronoi_volume_A3": 14.9, "from_the_nearest_Ir_site_A": 2.14, "Bader_charge_e": 1.79}, "over_the_lowest_form_eV": {"r²SCAN+rVV10": 0.0}}, {"form": "B", "Si": {"height_A": -0.16, "neighbours_A": {"C": [2.09, 2.45, 2.53, 2.72], "Ir": [2.25, 2.27, 2.28]}, "next_atom_beyond_those_A": 3.0, "Voronoi_volume_A3": 14.8, "from_the_nearest_Ir_site_A": 2.18, "Bader_charge_e": 1.78}, "over_the_lowest_form_eV": {"r²SCAN+rVV10": 0.34}}, {"form": "C", "Si": {"height_A": -0.24, "neighbours_A": {"Ir": [2.27, 2.27, 2.27], "C": [2.63, 2.64, 2.64, 2.64, 2.64, 2.64]}, "next_atom_beyond_those_A": 3.5, "Voronoi_volume_A3": 15.2, "from_the_nearest_Ir_site_A": 2.16, "Bader_charge_e": 1.57}, "over_the_lowest_form_eV": {"r²SCAN+rVV10": 0.38}}], "lowest_form_over_the_lowest_state_of_Si_here_eV": {"r²SCAN+rVV10": 0.63, "rev-vdW-DF2": 0.47, "RPBE+D4": 0.87}, "main_hops": [{"hop": 1, "between_forms": ["one that isn't listed", "one that isn't listed"], "atoms_that_move_A": [["Si", 1.63]], "Si_at_the_top": {"height_A": -0.17, "neighbours_A": {"C": [2.17], "Ir": [2.19, 2.22]}, "next_atom_beyond_those_A": 2.44, "Voronoi_volume_A3": 15.0, "Bader_charge_e": 1.64}, "top_over_the_lowest_form_eV": {"r²SCAN+rVV10": 0.72}}, {"hop": 2, "between_forms": ["one that isn't listed", "one that isn't listed"], "atoms_that_move_A": [["Si", 1.48]], "Si_at_the_top": {"height_A": -0.18, "neighbours_A": {"C": [2.15, 2.42, 2.56], "Ir": [2.19, 2.21, 2.66]}, "next_atom_beyond_those_A": 2.81, "Voronoi_volume_A3": 15.0, "Bader_charge_e": 1.65}, "top_over_the_lowest_form_eV": {"r²SCAN+rVV10": 0.73}}, {"hop": 3, "between_forms": ["one that isn't listed", "one that isn't listed"], "atoms_that_move_A": [["Si", 1.39]], "Si_at_the_top": {"height_A": -0.18, "neighbours_A": {"Ir": [2.19, 2.21], "C": [2.2, 2.33]}, "next_atom_beyond_those_A": 2.66, "Voronoi_volume_A3": 14.9, "Bader_charge_e": 1.62}, "top_over_the_lowest_form_eV": {"r²SCAN+rVV10": 0.74}}, {"hop": 4, "between_forms": ["B", "C"], "atoms_that_move_A": [["Si", 1.53]], "Si_at_the_top": {"height_A": -0.19, "neighbours_A": {"C": [2.18, 2.41, 2.58], "Ir": [2.2, 2.2]}, "next_atom_beyond_those_A": 2.76, "Voronoi_volume_A3": 15.0, "Bader_charge_e": 1.62}, "top_over_its_two_ends_eV": {"r²SCAN+rVV10": [0.42, 0.38]}, "top_over_the_lowest_form_eV": {"r²SCAN+rVV10": 0.77}}], "lowest_route_along_[-101]": {"hops_in_a_repeat": 14, "repeat_A": {"[-101]": 6.78, "[1-21]": 7.04}, "highest_hop": 4, "migration_barrier_eV": {"r²SCAN+rVV10": 0.77, "rev-vdW-DF2": 0.69, "RPBE+D4": 0.72}}, "lowest_route_along_[1-21]": {"hops_in_a_repeat": 14, "repeat_A": {"[-101]": 6.78, "[1-21]": 7.04}, "highest_hop": 4, "migration_barrier_eV": {"r²SCAN+rVV10": 0.77, "rev-vdW-DF2": 0.69, "RPBE+D4": 0.72}}}], "result": {"in the perfect crystal": {"carried_in_r²SCAN+rVV10_by": "Si in place of Ir, with one Ir vacancy", "activation_energy_eV": {"r²SCAN+rVV10": 3.49, "rev-vdW-DF2": 3.27, "RPBE+D4": 4.24}}, "along [-101]": {"carried_in_r²SCAN+rVV10_by": "Si as an interstitial, or on a site beside an interstitial Ir atom", "activation_energy_eV": {"r²SCAN+rVV10": 1.4, "rev-vdW-DF2": 1.16, "RPBE+D4": 1.59}}, "along [1-21]": {"carried_in_r²SCAN+rVV10_by": "Si as an interstitial, or on a site beside an interstitial Ir atom", "activation_energy_eV": {"r²SCAN+rVV10": 1.4, "rev-vdW-DF2": 1.16, "RPBE+D4": 1.59}}, "segregation_energy_eV_negative_if_bound": {"r²SCAN+rVV10": -0.88, "rev-vdW-DF2": -0.87, "RPBE+D4": -0.85}, "easiest_top_over_the_lowest_state_in_the_perfect_crystal_eV": {"r²SCAN+rVV10": 0.51, "rev-vdW-DF2": 0.29, "RPBE+D4": 0.75}, "easiest_direction_less_the_perfect_crystal_eV": {"r²SCAN+rVV10": -2.1, "rev-vdW-DF2": -2.1, "RPBE+D4": -2.65}, "agreement": "The methods agree on the sign. In r²SCAN+rVV10, rev-vdW-DF2 and RPBE+D4 the activation energy is lower along the interface. They span 0.55 eV, or 21% of the largest.", "with_the_segregation_energy_counted": {"about": "That difference plus the segregation energy is the change in the activation energy of the flux of Si, while it's dilute and in equilibrium with the perfect crystal. A strongly bound one soon fills its sites, and then gains less.", "easiest_direction_less_the_perfect_crystal_eV": {"r²SCAN+rVV10": -2.98, "rev-vdW-DF2": -2.98, "RPBE+D4": -3.5}, "agreement": "The methods agree on the sign. In r²SCAN+rVV10, rev-vdW-DF2 and RPBE+D4 that flux has a lower activation energy along the interface. They span 0.52 eV, or 15% of the largest."}, "log10_rates": {"about": "The common logarithm of (kT/h) exp(−E/kT), per second, with that activation energy as E. The prefactor is assumed, and entropies and correlation are left out, so it may be off by a few powers of ten.", "at_100_C": {"easiest direction": {"r²SCAN+rVV10": -6.0, "rev-vdW-DF2": -2.8, "RPBE+D4": -8.6, "spread": 5.8}, "perfect crystal": {"r²SCAN+rVV10": -34.2, "rev-vdW-DF2": -31.3, "RPBE+D4": -44.4, "spread": 13.1}}, "at_400_C": {"easiest direction": {"r²SCAN+rVV10": 2.7, "rev-vdW-DF2": 4.5, "RPBE+D4": 1.2, "spread": 3.3}, "perfect crystal": {"r²SCAN+rVV10": -13.0, "rev-vdW-DF2": -11.3, "RPBE+D4": -18.6, "spread": 7.3}}}}, "structures": {"of": "Si as an interstitial, or on a site beside an interstitial Ir atom, at the interface, relaxed in r²SCAN+rVV10", "cell_A": [[9.4881, 2.3477, 0.0], [-6.7772, 7.0431, 0.0], [0.0, 0.0, 21.2201]], "interface_at_z_A": 10.61, "symbols": "C C C C C C C C C C C C C C C C C C C C C C C C C C C C C C C C Ir Ir Ir Ir Ir Ir Ir Ir Ir Ir Ir Ir Ir C C C C C C C C C C C C C C C C C C C C C C C C C C C C C C C C Ir Ir Ir Ir Ir Ir Ir Ir Ir Ir Ir Ir Ir Ir Ir Ir Ir Ir Ir Ir Ir Ir Ir Ir Ir Ir Ir Ir Ir Ir Ir Ir Ir Ir Ir Ir Ir Ir Ir Ir Ir Ir Ir Ir Ir Ir Ir Ir Ir Ir Ir Ir Ir Ir Ir Ir Ir Ir Ir Ir Ir Ir Ir Ir Ir Si", "lowest_form_A": [[-4.4, 7.62, 15.68], [3.39, 1.55, 15.66], [-2.71, 5.86, 15.68], [-1.7, 6.84, 15.68], [-2.03, 8.21, 15.66], [5.76, 2.14, 15.66], [-1.02, 4.1, 15.68], [-0.0, 5.08, 15.68], [-0.34, 6.44, 15.68], [0.68, 7.42, 15.68], [0.34, 8.79, 15.68], [8.13, 2.73, 15.68], [0.68, 2.34, 15.68], [1.7, 3.31, 15.66], [1.36, 4.68, 15.66], [2.37, 5.66, 15.66], [2.03, 7.03, 15.68], [3.05, 8.01, 15.68], [2.71, 9.38, 15.7], [1.02, 0.97, 15.68], [3.05, 2.92, 15.64], [4.07, 3.9, 15.63], [3.73, 5.27, 15.64], [4.74, 6.25, 15.66], [4.4, 7.62, 15.68], [-4.07, 6.25, 15.68], [5.42, 3.51, 15.64], [6.44, 4.49, 15.66], [6.1, 5.86, 15.66], [-2.37, 4.49, 15.68], [7.79, 4.1, 15.68], [-0.68, 2.73, 15.68], [2.71, 9.38, 19.13], [-1.36, 2.33, 19.13], [-2.71, 4.68, 19.13], [-4.07, 7.03, 19.13], [1.35, 2.34, 19.13], [0.0, 4.69, 19.13], [-1.36, 7.03, 19.13], [4.06, 2.34, 19.13], [2.71, 4.69, 19.13], [1.36, 7.03, 19.13], [6.78, 2.33, 19.13], [5.42, 4.68, 19.13], [4.07, 7.03, 19.13], [-4.4, 7.62, 12.51], [-3.05, 7.23, 12.44], [-2.71, 5.86, 12.43], [-1.35, 5.46, 12.43], [-2.03, 8.21, 12.42], [-0.67, 7.81, 12.42], [-1.01, 4.1, 12.49], [0.35, 3.72, 12.53], [-0.33, 6.44, 12.43], [1.02, 6.05, 12.44], [0.34, 8.79, 12.46], [1.7, 8.39, 12.49], [0.7, 2.35, 12.58], [2.05, 1.95, 12.53], [1.36, 4.69, 12.47], [2.72, 4.29, 12.44], [2.04, 7.03, 12.45], [3.39, 6.64, 12.44], [2.72, 9.36, 12.55], [-5.41, 6.63, 12.53], [3.06, 2.92, 12.46], [4.41, 2.53, 12.42], [3.73, 5.27, 12.41], [5.08, 4.88, 12.42], [4.41, 7.61, 12.46], [-3.72, 4.88, 12.44], [5.42, 3.51, 12.42], [6.78, 3.12, 12.47], [6.1, 5.86, 12.44], [-2.04, 3.12, 12.49], [7.78, 4.1, 12.53], [-0.34, 1.36, 12.51], [-5.43, 6.25, 0.08], [-0.01, 1.55, 0.08], [-1.36, 3.9, 0.07], [-2.72, 6.25, 0.07], [2.7, 1.55, 0.07], [1.35, 3.9, 0.08], [-0.0, 6.25, 0.07], [5.42, 1.55, 0.07], [4.06, 3.9, 0.08], [2.71, 6.25, 0.08], [1.35, 8.6, 0.07], [6.77, 3.9, 0.08], [5.42, 6.25, 0.08], [-4.07, 5.46, 2.27], [1.34, 0.77, 2.27], [-0.01, 3.11, 2.27], [-1.36, 5.46, 2.27], [-2.72, 7.81, 2.27], [2.7, 3.11, 2.27], [1.34, 5.46, 2.27], [-0.01, 7.81, 2.27], [5.41, 3.11, 2.27], [4.06, 5.46, 2.28], [2.7, 7.82, 2.27], [8.12, 3.12, 2.27], [-2.72, 3.12, 2.27], [-2.73, 4.68, 4.49], [-4.08, 7.03, 4.49], [1.35, 2.33, 4.49], [-0.01, 4.68, 4.49], [-1.37, 7.02, 4.5], [4.06, 2.33, 4.49], [2.7, 4.68, 4.49], [1.34, 7.01, 4.49], [6.77, 2.33, 4.49], [5.4, 4.68, 4.49], [4.06, 7.02, 4.49], [2.7, 9.37, 4.5], [-1.37, 2.33, 4.49], [-1.38, 3.88, 6.69], [-2.73, 6.24, 6.69], [2.69, 1.56, 6.69], [1.34, 3.88, 6.69], [-0.02, 6.24, 6.69], [5.41, 1.54, 6.69], [4.04, 3.89, 6.7], [2.69, 6.24, 6.7], [1.35, 8.58, 6.68], [6.77, 3.9, 6.68], [5.41, 6.24, 6.7], [-5.44, 6.25, 6.69], [-0.02, 1.54, 6.69], [-1.39, 5.47, 8.86], [-2.71, 7.81, 8.86], [2.71, 3.13, 8.86], [1.34, 5.47, 8.86], [-0.03, 7.78, 8.86], [5.38, 3.11, 8.86], [4.05, 5.46, 8.87], [2.7, 7.78, 8.86], [8.0, 3.03, 8.87], [-2.76, 3.11, 8.86], [-4.08, 5.44, 8.87], [1.44, 0.71, 8.9], [-0.03, 3.22, 8.9], [-0.06, 1.52, 10.4]], "top_of_the_easiest_route_A": [[-4.4, 7.62, 15.68], [3.39, 1.55, 15.66], [-2.71, 5.86, 15.68], [-1.7, 6.84, 15.68], [-2.03, 8.21, 15.66], [5.76, 2.14, 15.66], [-1.02, 4.1, 15.68], [0.0, 5.08, 15.68], [-0.34, 6.44, 15.68], [0.68, 7.42, 15.68], [0.34, 8.79, 15.68], [8.13, 2.73, 15.68], [0.68, 2.34, 15.68], [1.7, 3.31, 15.66], [1.36, 4.68, 15.66], [2.37, 5.66, 15.66], [2.03, 7.03, 15.68], [3.05, 8.01, 15.68], [2.71, 9.38, 15.7], [1.02, 0.97, 15.68], [3.05, 2.92, 15.64], [4.07, 3.9, 15.63], [3.73, 5.27, 15.64], [4.74, 6.25, 15.66], [4.4, 7.62, 15.68], [-4.07, 6.25, 15.68], [5.42, 3.51, 15.64], [6.44, 4.49, 15.66], [6.1, 5.86, 15.66], [-2.37, 4.49, 15.68], [7.79, 4.1, 15.68], [-0.68, 2.73, 15.68], [2.71, 9.38, 19.13], [-1.36, 2.33, 19.13], [-2.71, 4.68, 19.13], [-4.07, 7.03, 19.13], [1.35, 2.34, 19.13], [0.0, 4.69, 19.13], [-1.36, 7.03, 19.13], [4.06, 2.34, 19.13], [2.71, 4.69, 19.13], [1.36, 7.03, 19.13], [6.78, 2.33, 19.13], [5.42, 4.68, 19.13], [4.07, 7.03, 19.13], [-4.41, 7.62, 12.46], [-3.05, 7.23, 12.44], [-2.72, 5.86, 12.41], [-1.36, 5.47, 12.4], [-2.04, 8.21, 12.47], [-0.68, 7.82, 12.43], [-1.02, 4.1, 12.41], [0.33, 3.71, 12.44], [-0.34, 6.45, 12.42], [1.01, 6.06, 12.45], [0.34, 8.8, 12.44], [1.69, 8.41, 12.44], [0.67, 2.34, 12.45], [2.03, 1.94, 12.5], [1.34, 4.69, 12.48], [2.71, 4.3, 12.51], [2.03, 7.04, 12.47], [3.39, 6.66, 12.51], [2.71, 9.38, 12.44], [-5.43, 6.65, 12.44], [3.05, 2.91, 12.57], [4.41, 2.53, 12.55], [3.74, 5.29, 12.57], [5.09, 4.89, 12.56], [4.4, 7.63, 12.46], [-3.73, 4.89, 12.44], [5.42, 3.51, 12.54], [6.78, 3.12, 12.47], [6.1, 5.87, 12.47], [-2.04, 3.12, 12.43], [7.79, 4.1, 12.44], [-0.34, 1.36, 12.43], [-5.43, 6.25, 0.07], [-0.01, 1.56, 0.08], [-1.36, 3.91, 0.08], [-2.72, 6.25, 0.08], [2.7, 1.56, 0.08], [1.34, 3.9, 0.08], [-0.01, 6.25, 0.08], [5.41, 1.56, 0.08], [4.06, 3.9, 0.08], [2.7, 6.25, 0.08], [1.35, 8.6, 0.07], [6.77, 3.9, 0.07], [5.41, 6.25, 0.07], [-4.08, 5.47, 2.27], [1.34, 0.78, 2.27], [-0.02, 3.12, 2.27], [-1.37, 5.47, 2.27], [-2.72, 7.82, 2.27], [2.7, 3.12, 2.27], [1.34, 5.47, 2.27], [-0.01, 7.82, 2.27], [5.4, 3.13, 2.27], [4.05, 5.47, 2.27], [2.69, 7.82, 2.27], [8.12, 3.12, 2.27], [-2.73, 3.12, 2.27], [-2.71, 4.7, 4.47], [-4.09, 7.02, 4.47], [1.33, 2.34, 4.49], [-0.02, 4.69, 4.49], [-1.37, 7.04, 4.5], [4.05, 2.34, 4.49], [2.69, 4.69, 4.5], [1.33, 7.04, 4.49], [6.76, 2.34, 4.49], [5.41, 4.69, 4.49], [4.04, 7.04, 4.49], [2.69, 9.38, 4.49], [-1.38, 2.34, 4.5], [-1.38, 3.91, 6.69], [-2.73, 6.26, 6.69], [2.7, 1.53, 6.65], [1.33, 3.91, 6.69], [-0.01, 6.26, 6.7], [5.39, 1.58, 6.71], [4.04, 3.91, 6.69], [2.68, 6.25, 6.69], [1.32, 8.61, 6.69], [6.73, 3.91, 6.7], [5.42, 6.26, 6.65], [-5.45, 6.25, 6.68], [-0.03, 1.56, 6.69], [-0.07, 3.12, 8.86], [-1.38, 5.47, 8.86], [-2.74, 7.8, 8.85], [2.55, 2.99, 8.83], [1.32, 5.46, 8.91], [-0.04, 7.84, 8.87], [5.38, 3.15, 8.94], [4.08, 5.65, 8.85], [2.64, 7.86, 8.86], [8.07, 3.14, 8.86], [-2.74, 3.15, 8.85], [-4.07, 5.51, 8.85], [1.29, 0.74, 8.85], [3.32, 4.3, 10.42]]}, "notes_on_the_results": {"doubts": ["For Si as an interstitial, or on a site beside an interstitial Ir atom, at the interface: in RPBE+D4, the program warns that its dispersion energy at its lowest form may not compare with other structures'.", "For Si as an interstitial, or on a site beside an interstitial Ir atom, at the interface: in RPBE+D4, the program warns that its dispersion energy at its highest point along [-101] may not compare with other structures'.", "For Si as an interstitial, or on a site beside an interstitial Ir atom, at the interface: in RPBE+D4, the program warns that its dispersion energy at its highest point along [1-21] may not compare with other structures'."]}, "run_times": ["r²SCAN+rVV10 stresses of the perfect crystal, for its lattice, in the DFT code (1 atoms): 8 s on 16 vCPUs (AMD EPYC).", "search for forms and paths on the learned potential PET-MAD, 13 runs (107 to 143 atoms): 2 to 896 s each on 8 vCPUs (AMD EPYC, Intel Xeon).", "search for forms and paths on the learned potential PET-MAD, 2 runs (141 to 143 atoms): 1,637 to 2,777 s each on 16 vCPUs (AMD EPYC, Intel Xeon).", "force constants on the learned potential PET-MAD, from which DFT's optimiser starts, 10 runs (142 to 143 atoms): 40 to 205 s each on 8 vCPUs (AMD EPYC, Intel Xeon).", "r²SCAN+rVV10 relaxations of forms, paths and saddles in the DFT code, 12 runs (142 to 143 atoms): 16 to 118 s each on one H100.", "r²SCAN+rVV10 single point, with a search for lower electronic states, in the DFT code, 13 runs (107 to 143 atoms): 44 to 62 s each on one H100.", "rev-vdW-DF2 stresses of the perfect crystal, for its lattice, in the DFT code (1 atoms): 9 s on 16 vCPUs (AMD EPYC).", "rev-vdW-DF2 single point, with a search for lower electronic states, in the DFT code, 7 runs (107 to 143 atoms): 19 to 42 s each on one H100.", "RPBE+D4 stresses of the perfect crystal, for its lattice, in the DFT code (1 atoms): 8 s on 16 vCPUs (AMD EPYC).", "RPBE+D4 single point, with a search for lower electronic states, in the DFT code, 7 runs (107 to 143 atoms): 18 to 30 s each on one H100.", "r²SCAN+rVV10 single point, with a search for lower electronic states, in the DFT code, 2 runs (108 to 142 atoms): 38 to 41 s each on one H200.", "rev-vdW-DF2 single point, with a search for lower electronic states, in the DFT code, 2 runs (108 to 142 atoms): 20 s each on one H200.", "RPBE+D4 single point, with a search for lower electronic states, in the DFT code, 2 runs (108 to 142 atoms): 16 to 23 s each on one H200.", "r²SCAN+rVV10 relaxations of forms, paths and saddles in the DFT code, 5 runs (107 to 108 atoms): 434 to 1,378 s each on 8 vCPUs (AMD EPYC 9755)."]}